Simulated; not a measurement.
{"fragment": "Cu(acac)2", "formula": "CuC10H14O4", "abbreviations": {"acac": "acetylacetonate, C5H7O2"}, "face": "Cu(111)", "about": "Part of a network of reactions for the thermal atomic layer deposition of Cu on itself. The slab was cut from the crystal at rev-vdW-DF2's lattice (a = 3.608 Å), and is 6.2 Å thick, with its lowest 50% of atoms held. In rev-vdW-DF2's tests of this slab with Cl, CO and an adatom, a finer k-mesh than the energies' moved an energy of adsorption by up to 0.02 eV (1.4%), a wider cell (where the site was the same) by 0.03 eV (2.2%), and more held layers by 0.04 eV (3.0%), where the percentages are of those energies' mean size.", "method": "Plane-wave PAW DFT. rev-vdW-DF2 made the structures and vibrations, from starts that learned potentials proposed, and r²SCAN+rVV10, optB88-vdW and RPBE are single points on those structures. optB88-vdW is close kin to rev-vdW-DF2, so their agreement shows little, and RPBE has no dispersion, so it binds large fragments too weakly. A star marks what is adsorbed. Each fragment is alone in its cell on a clean face, where a film that grows is crowded and rough. Energies are electronic, with no zero-point energy unless they say so. The slab is Cu100, with its lowest 50 atoms held, in a cell of 1.41 nm² by 25 Å, with a dipole correction. Its k-mesh is 2×2 shifted for structures and 3×3 shifted for energies, which are extrapolated from a Gaussian smearing of 0.2 eV. Each energy had a search for lower electronic states. rev-vdW-DF2's also tested for a magnet, and the other methods have spin only where it found one. Free molecules and solids were relaxed in rev-vdW-DF2 too, in cells and meshes of their own, and each method has one cutoff for them and the slab. Atoms count as bonded within 1.22 times the sum of their covalent radii plus 0.1 Å, and hollows of different stacking aren't told apart. Wavenumbers are with the slab held still, so by the reduced mass the stretch of a bond to one of its atoms is too low, by up to about half where that atom is much the lighter.", "search": "The learned potential PET-MAD relaxed 112 starts, which were made by bringing the free molecule down onto the face, and as that could put its centre on the slab, 72 more that were docked. It then tried 96 changes to the lowest. Another learned potential relaxed 144 more starts. DFT relaxed 4 of the proposed structures.", "known_errors": ["Against 9 binding energies of H, O and small molecules on Ru, Rh and Ir, derived from measurements, the mean absolute error was 0.33 eV (29% of the mean size) in rev-vdW-DF2, 0.49 (43%) in r²SCAN+rVV10, 0.33 (29%) in optB88-vdW and 0.29 (25%) in RPBE. In rev-vdW-DF2, all of them were too strong. RPBE's error is mostly that of NH₃ and two alkanes, which it binds too weakly or not at all. In rev-vdW-DF2, 7 differences between them of over 0.2 eV (0.61 on average) were 25% off, and 100% had the right sign. So rev-vdW-DF2 missed our pass mark (0.2 eV and 25%, with differences under 50% off and 85% right in sign). Trends between faces are barely tested. No measured case had a halogen, a precursor or a large ligand, or was on Mo or a compound.", "In all 26 whole reactions that were checked against tabulated enthalpies (of metal halides, carbonyls and RuO₄), all four methods put the way from the gaseous precursor to the film too far uphill, by a mean 1.6 to 1.9 eV a molecule (47% to 57% of the mean size). Their spread doesn't show this error, and how it's shared among the steps is unknown.", "A random 75 early fragments were searched again, about three times as hard and from another seed. In rev-vdW-DF2 that found a state over 0.1 eV lower (3% of a mean formation energy) in 6 of them, by at most 0.8 eV. The larger ones among them had had about 50 to 65 starts on PET-MAD, where later ones have 112."], "adsorption_energy_eV": {"reaction": "Cu(acac)2(g) → Cu(acac)2*", "unpaired_electrons_in_the_gas": 1, "rev-vdW-DF2": -1.55, "r²SCAN+rVV10": -2.0, "optB88-vdW": -1.8, "RPBE": 0.94, "range": "2.94 eV, 187% of their mean size (0.45 eV without RPBE)", "signs": "differ, but only by RPBE's"}, "formation_energy_eV": {"reaction": "Cu(solid) + 10 CH4(g) + 4 H2O(g) → Cu(acac)2* + 17 H2(g)", "rev-vdW-DF2": 10.32, "r²SCAN+rVV10": 11.08, "optB88-vdW": 9.72, "RPBE": 14.35, "range": "4.63 eV, 41% of their mean size (1.36 eV without RPBE)", "signs": "agree"}, "desorption": {"about": "Whole, by detailed balance with an ideal gas, assuming that every collision sticks with no barrier, on 15 sites a nm². It may react sooner. The adsorbate's atoms vibrate harmonically on a rigid slab, with imaginary modes and those under 50 cm⁻¹ raised to that, which understates the entropy of what is loosely bound.", "°C": [200, 300, 400], "rev-vdW-DF2_zero_point_change_on_adsorbing_eV": -0.07, "free_energy_of_adsorption_at_10_Pa_eV": {"rev-vdW-DF2": [-0.19, 0.09, 0.37], "r²SCAN+rVV10": [-0.65, -0.37, -0.09], "optB88-vdW": [-0.44, -0.16, 0.12]}, "log10_rate_constant_per_s": {"rev-vdW-DF2": [1.6, 4.4, 6.4], "r²SCAN+rVV10": [-3.2, 0.4, 2.9], "optB88-vdW": [-1.0, 2.2, 4.5], "range": [4.8, 4.0, 3.5]}, "unbound_at_this_structure_or_too_weakly_bound_for_a_rate_in": ["RPBE"]}, "in_rev-vdW-DF2": {"bonded": "Cu to 3 Cu; O to 2 Cu; C to 1 Cu", "bonds_to_the_slab_Å": {"Cu1–Cu(s)": [2.41, 2.48, 2.66], "O15–Cu(s)": [2.05, 2.13], "C22–Cu(s)": [2.33]}, "own_bonds_Å": {"C2–C6": 1.5, "Cu1–O7": 1.96, "C6–O7": 1.27, "C6–C8": 1.42, "C8–C10": 1.39, "C10–C11": 1.5, "C10–O15": 1.3, "C16–C20": 1.51, "Cu1–O21": 2.11, "C20–O21": 1.27, "C20–C22": 1.44, "C22–C24": 1.44, "C24–C25": 1.51, "Cu1–O29": 2.04, "C24–O29": 1.26}, "bader_charge_e": -0.69, "bader_charges_e": {"Cu1": 0.63, "C2": -0.0, "C6": 0.8, "O7": -1.13, "C8": -0.06, "C10": 0.69, "C11": 0.01, "O15": -1.14, "C16": -0.01, "C20": 0.81, "O21": -1.14, "C22": -0.16, "C24": 0.83, "C25": -0.0, "O29": -1.14}, "work_function_eV": {"clean": 5.04, "with_it": 4.13}, "d_band_centre_of_the_bonded_atoms_when_clean_eV": -2.45, "largest_move_of_a_slab_atom_Å": 0.21, "wavenumbers_cm-1": "23 41 46 56 60 74 80 96 98 99 112 117 122 127 134 137 152 157 160 166 170 195 208 244 292 377 385 399 438 518 520 522 529 597 614 634 646 751 817 901 903 917 922 972 991 991 996 998 1000 1002 1010 1168 1174 1207 1244 1329 1333 1335 1338 1347 1367 1400 1405 1406 1409 1419 1421 1422 1425 1466 1486 1528 1533 2888 2924 2927 2931 2967 2991 2992 2995 3027 3031 3036 3042 3052 3099", "poses_and_their_eV_above_it_on_the_structures_mesh": [["Cu to 3 Cu; O to 2 Cu; C to 1 Cu", 0.0], ["Cu to 3 Cu; C to 1 Cu (×2); O to 1 Cu", 0.05], ["Cu to 2 Cu; C to 1 Cu (×2)", 0.09]], "structure_Å": "Cu1 0.00 0.00 1.95; C2 -1.96 1.57 4.10; H3 -2.50 2.12 4.88; H4 -1.49 0.67 4.52; H5 -2.69 1.22 3.34; C6 -0.93 2.41 3.40; O7 -0.10 1.84 2.61; C8 -0.89 3.82 3.61; H9 -1.46 4.21 4.46; C10 -0.18 4.73 2.84; C11 -0.05 6.16 3.28; H12 -0.48 6.83 2.52; H13 1.02 6.42 3.35; H14 -0.53 6.35 4.25; O15 0.39 4.43 1.71; C16 3.12 -2.81 3.23; H17 3.10 -2.77 4.33; H18 3.97 -2.20 2.88; H19 3.26 -3.86 2.93; C20 1.83 -2.24 2.71; O21 1.77 -0.99 2.54; C22 0.72 -3.15 2.51; H23 0.94 -4.19 2.75; C24 -0.62 -2.73 2.82; C25 -1.58 -3.78 3.33; H26 -2.61 -3.51 3.07; H27 -1.51 -3.83 4.43; H28 -1.34 -4.78 2.93; O29 -1.05 -1.54 2.78; Cu(s) -1.55 1.00 0.04; Cu(s) -0.31 -1.20 -0.12; Cu(s) 1.03 1.05 -0.05; Cu(s) -0.29 3.21 0.10; Cu(s) 1.02 5.51 0.08; Cu(s) 0.96 -3.40 0.21"}, "run_times": ["a search for a fragment's poses with the learned potential PET-MAD (129 atoms): 3,281 s on 16 vCPUs (AMD EPYC).", "relaxations with a learned potential, and not DFT (129 atoms): 53 s on one shared H100.", "rev-vdW-DF2 relaxation of a slab, 5 runs (100 to 129 atoms): 52 to 1,973 s each on 16 vCPUs (AMD EPYC, Intel Xeon).", "rev-vdW-DF2 single point on a slab, with a search for lower electronic states, 2 runs (100 atoms): 39 to 812 s each on 16 vCPUs (AMD EPYC, Intel Xeon).", "r²SCAN+rVV10 single point on a slab, with a search for lower electronic states, 2 runs (100 to 129 atoms): 264 to 699 s each on 16 vCPUs (AMD EPYC, Intel Xeon).", "optB88-vdW single point on a slab, with a search for lower electronic states, 2 runs (100 to 129 atoms): 130 to 194 s each on 16 vCPUs (AMD EPYC, Intel Xeon).", "RPBE single point on a slab, with a search for lower electronic states, 2 runs (100 to 129 atoms): 118 to 238 s each on 16 vCPUs (Intel Xeon).", "a run of the DFT code that needed more memory (129 atoms): 737 s on 16 vCPUs (AMD EPYC).", "rev-vdW-DF2 single point on a slab, with a search for lower electronic states (129 atoms): 582 s on 32 vCPUs (Intel Xeon).", "rev-vdW-DF2 force constants of an adsorbate by finite differences in the DFT code, 5 runs (129 atoms): 974 to 3,473 s each on 16 vCPUs (AMD EPYC, Intel Xeon)."]}